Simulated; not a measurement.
{"formula": "Ni5Zn2Ga", "space_group": "I4/mmm", "property": "plasma frequency and Fermi velocity", "method": {"name": "r²SCAN", "program": "The DFT code and BoltzTraP2 26.3.1", "known_error": "In our tests on 28 metals, its plasma frequencies missed the measured ones by 13% in the median and were mostly too high, most of all in the magnets Fe and FeSn, at 1.7 and 2.6 times the measured."}, "notes": ["BoltzTraP2 interpolated the bands from 525 irreducible k-points. The sums over the Fermi surface are at 300 K, without spin–orbit coupling. The plasma frequency is Drude's, unscreened. All electrons are taken to have one mean free path λ, which isn't calculated. Correlations that make electrons heavier are left out."], "structure": {"cell": {"a": 3.748, "c": 12.873}, "sites": [["Ni", "2a", 0, 0, 0], ["Ni", "8g", 0, 0.5, 0.1233], ["Zn", "4e", 0, 0, 0.2485], ["Ga", "2b", 0, 0, 0.5]], "relaxed_in": "r²SCAN", "starting_structure": "a calculated one from the Alexandria database"}, "values": {"plasma_frequency_eV": 4.2, "rms_fermi_velocity_1e5_m_per_s": 3.71, "resistivity_times_mean_free_path_1e-16_ohm_m2": 11.5, "lowest_plasma_frequency_eV": 3.78, "highest_plasma_frequency_eV": 4.93, "resistivity_times_mean_free_path_along_best_axis_1e-16_ohm_m2": 8.74, "resistivity_times_mean_free_path_along_worst_axis_1e-16_ohm_m2": 13.6}, "ground_state": {"method": "r²SCAN", "program": "dft", "energy_above_hull_meV_per_atom": 23, "magnetic_order": "none"}, "notes_on_the_results": {"notes": ["The plasma frequency is 3.78 eV in the ab plane and 4.93 along c, with a root mean square of 4.20. On their own k-mesh, these sums have 0.55 states per eV and atom at the Fermi level.", "The resistivity times λ is 13.6 × 10⁻¹⁶ Ω m² in the ab plane and 8.74 along c, with a harmonic mean of 11.5."]}, "run_times": {"this_property": ["r²SCAN single point with band energies, 2 runs (8 atoms, 512 k-points): 14 s (bands at 87 k-points) and 23 s (bands at 212 k-points) on 4 vCPUs (AMD EPYC).", "r²SCAN single point with band energies, 3 runs (8 atoms, 512 k-points): from 11 s to 12 s (both of those: bands at 320 k-points) on 16 vCPUs (AMD EPYC), summing to 34 s.", "BoltzTraP2, band interpolation and Boltzmann transport, 3 runs (8 atoms, 8 bands): from 8 s (87 irreducible k-points) to 11 s (525 irreducible k-points) on 4 vCPUs (AMD EPYC), summing to 27 s.", "Together these used 13 vCPU-minutes."]}}